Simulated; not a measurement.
{"formula": "Y3SbTe2", "space_group": "P-3m1", "property": "optical response and colour of a metal", "method": {"name": "r²SCAN+rVV10", "program": "dft", "known_error": "In our tests on 21 metals, its reflectance near 633 nm missed the measured one by 4 percentage points in the median, but by 19 to 28 in copper, TiN and AuAl₂, and in an earlier test by 38 in VN."}, "notes": ["The spectrum is that of independent particles, without local fields or spin–orbit coupling. The free electrons' damping isn't calculated, but taken as 0.1 eV. The transitions between bands are smeared by 0.1 eV, and their lifetimes, which would smooth peaks and dips, are left out.", "A reflectance is a flat surface's at normal incidence, and the colour is that of its mirror reflection in daylight. They and ε are means over polarisations. The film is free-standing and has that mean ε, and the sunlight is AM1.5G. The sphere is far smaller than the wavelength, and a value for a range is a mean over photon energy. The dip is the lowest clear local minimum from 390 to 750 nm, and its place is only rough.", "The lowest plasmon is taken as the first energy at which ε₁ rises through zero with an ε₂ under 2, or under 5 if that zero is sharp. The strongest peak of energy loss can lie far higher."], "values": {"unscreened_plasma_energy_of_free_electrons_eV": 4.88, "least_unscreened_plasma_energy_over_polarisations_eV": 4.77, "polarisation_of_plasmon_and_onset": "none, as they are those of the mean ε", "lowest_plasmon_eV": 1.57, "interband_onset_eV": null, "width_of_clear_window_above_plasmon_eV": 0.0, "reflectance_percent": {"450 nm": 28, "550 nm": 25, "633 nm": 19, "650 nm": 18}, "permittivity_at_633_nm": {"ε1": 4.2, "ε2": 3.6}, "dip_in_reflectance": {"wavelength_nm": 740, "reflectance_percent": 12}, "interband_ε2": {"0.5 eV": 3.3, "0.75 eV": 1.2, "1 eV": 0.89, "1.25 eV": 0.89, "1.5 eV": 1.1, "2 eV": 3.4, "3 eV": 6.7, "5 eV": 8.9}, "colour_CIELAB": {"L*": 56, "a*": -5, "b*": -7, "C*": 8}, "sunlight_absorbed_by_an_opaque_piece_percent": 54, "daylight_through_a_10_nm_film_percent": 60, "width_of_hyperbolic_range_eV": 0.0, "absorption_of_a_small_sphere_in_water_um2_per_um3": {"400 to 700 nm": 13, "700 to 1350 nm": 22}, "mean_interband_ε2_from_800_to_2500_nm": 1.2}, "structure": {"cell": {"a": 4.354, "c": 10.658}, "sites": [["Y", "1a", 0, 0, 0], ["Y", "2d", "1/3", "2/3", 0.34], ["Sb", "1b", 0, 0, 0.5], ["Te", "2d", "1/3", "2/3", 0.833]], "relaxed_in": "r²SCAN+rVV10", "starting_structure": "a calculated one from the Open Quantum Materials Database"}, "ground_state": {"method": "r²SCAN+rVV10", "program": "dft", "energy_above_hull_meV_per_atom": 14, "magnetic_order": "none"}, "notes_on_the_results": {"notes": ["The free electrons' plasma energy is 4.88 eV (4.9 across c and 4.8 along c). With the transitions between bands, the lowest plasmon lies at 1.57 eV, where the mean ε₁ rises through zero and ε₂, with the free electrons' part, is 1.9. By axis, the lowest plasmons are: 1.57 eV across c and 1.59 eV along c.", "Up to 8 eV, the mean ε₂ of the transitions between bands has a local peak of 9.2 at 5.4 eV. It is already over 1 at 0.3 eV, the lowest energy that is looked at, so no onset is given. But it falls under 1 higher up. Counting only energies below 5 eV, it stays there longest from 0.88 eV, and that stretch ends at 1.44 eV. It is over 1 at the plasmon, so no clear window, in which it would stay under 1, opens there.", "Between 0.5 and 5 eV, a small sphere of it in water absorbs with its most prominent peak at 1.40 eV, where its cross-section for each volume is 82 μm² per μm³ and ε is −3.6 + 1.8i for the polarisation that absorbs most. The sphere's plasmon needs ε₁ near −3.5 and a small ε₂.", "The remaining notes are on the crystal's structure and ground state.", "Another structure of this formula, one from Alexandria in space group Immm, lies 9 meV per atom below the crystal."]}, "run_times": {"this_property": ["r²SCAN+rVV10 single point with independent-particle optics (6 atoms, 400 k-points, 105 bands, k·p interpolation between the k-points): 52 s on 4 vCPUs (Intel Xeon)."]}}